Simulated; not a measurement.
{"formula": "NaCrS2", "space_group": "R-3m", "property": "magnetic ground state among collinear orders", "method": {"name": "r²SCAN", "program": "dft", "known_error": "On insulators without a U in our tests, it told rightly whether a magnet has a net moment or is an antiferromagnet in 124 of 135, missed measured ordered moments by 0.4 μB on average, and gave an order to 9 of 22 that really have none. Its competing phases and elements may have used one too. Put on one zero, their energies agreed within 0.13 meV per atom in nine of ten, but about one magnetic run in fifty ended in another state."}, "notes": ["The moments are spins alone, and a site's is that within a sphere whose radius is about 0.4 of its atom's shortest bond."], "caution": "Some of these results are doubtful; see the notes after them.", "structure": {"cell": {"a": 3.578, "c": 19.336}, "sites": [["Na", "3a", 0, 0, 0], ["Cr", "3b", 0, 0, 0.5], ["S", "6c", 0, 0, 0.2336]], "relaxed_in": "r²SCAN", "starting_structure": "a measured one from the Crystallography Open Database"}, "values": {"magnetic_order": "ferromagnetic", "kind_of_order_is_decided_in_this_method": false, "net_moment_μB_per_formula_unit": 3.0, "magnetisation_T": 0.49, "site_moments_μB": {"Cr": 2.82, "S": -0.06}, "list_of_orders": [{"order": "spins opposed in none of the Cr–Cr pairs at 3.58 Å and all at 6.77 Å", "energy_meV_per_magnetic_atom": -0.2}, {"order": "spins opposed in none of the Cr–Cr pairs at 3.58 Å and half at 6.77 Å", "energy_meV_per_magnetic_atom": -0.1}, {"order": "parallel spins", "energy_meV_per_magnetic_atom": 0}, {"order": "spins opposed in 1/3 of the Cr–Cr pairs at 3.58 Å and 1/6 at 6.77 Å", "energy_meV_per_magnetic_atom": 9.6}]}, "measured": ["The measured magnetic order is antiferromagnetic, in a helical pattern, at 4.2 K, by neutron diffraction, on a powder (Engelsman et al., Journal of Solid State Chemistry, 1973).", "A real order can be non-collinear, or repeat over a longer distance than any of the few arrangements that are calculated.", "Measured: ordered moment 3 μB (O3-type layered, rhombohedral, for Cr, quoted experimental value).", "Measured: ordered moment 2.48 μB (for Cr, powder neutron diffraction)."], "ground_state": {"method": "r²SCAN", "program": "dft", "energy_above_hull_meV_per_atom": 0}, "notes_on_the_results": {"notes": ["By their coarse meshes of k-points, the list's energies can be several meV off.", "The magnetic order is undecided, since the lowest states are too close to rank with confidence. One of them has opposed spins and no net moment, and the values are for another.", "No state is clearly lower than this one, of those found from nine collinear starts. The list's distances and energies, per Cr, are from rougher runs with fewer k-points, on the structure relaxed from parallel spins. With the full k-points, and relaxed only where that promised a gain, the best other state lies 0.2 meV per Cr lower. That is so slight that parallel spins are shown by convention. The gap depends on the order: in r²SCAN and on the same k-points, another state, with opposed spins and no net moment, has a gap that is 0.19 eV wider. The list leaves out further states, from +25 up.", "Without a U, the gap in r²SCAN of a compound with moments on an open d shell can be several times too narrow."]}}